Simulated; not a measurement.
{"formula": "Nb3VS6", "space_group": "P6_322", "property": "dilute substitutional solute", "of": {"solute": "Cu"}, "method": {"name": "r²SCAN supercell, relaxed in a fixed cell and corrected for its strain", "program": "dft", "known_error": "In pure non-magnetic metals, plain r²SCAN missed 22 measured heats of solution by 0.13 eV on average and up to 0.5, 32 changes of volume by 0.6 Å³ and up to 3.8, with transition metals' the worst, and 18 bindings with a vacancy by 0.07 eV and up to 0.2, and all three heats at saturation were 0.3 to 0.7 eV too high; no compound was checked; no magnet was checked in this functional."}, "notes": ["One atom of Cu took the place of one of V or Nb or S in an antiferromagnetic supercell of 60 atoms that repeats every 10.0 Å, and the atoms were relaxed in the fixed cell. Each of four unlike sites was calculated.", "An element's sites are numbered in the order in which the structure lists them.", "The remaining notes are on the crystal's structure and ground state.", "r²SCAN can give a metal moments that are too large, or that the real one lacks, and can choose the wrong order."], "caution": "Some of these results are doubtful; see the notes after them.", "structure": {"cell": {"a": 5.8, "c": 12.218}, "sites": [["Nb", "2a", 0, 0, 0], ["Nb", "4f", "1/3", "2/3", 0.5024], ["V", "2c", "1/3", "2/3", 0.25], ["S", "12i", 0.0032, 0.3346, 0.372]], "relaxed_in": "r²SCAN", "starting_structure": "a calculated one from the Materials Project"}, "values": {"heat_of_solution_from_its_element_eV": null, "heat_of_solution_at_saturation_eV": null, "change_of_volume_Å3_per_solute_atom": null}, "ground_state": {"method": "r²SCAN", "program": "dft", "energy_above_hull_meV_per_atom": 0, "magnetic_order": "antiferromagnetic", "kind_of_order_is_decided_in_this_method": false}, "notes_on_the_results": {"notes": ["With the Cu on V, a check fails. It seems to shift the Fermi level of so small a supercell, which can make its energy far too high. So the numbers below are only as calculated, and none counts as a value.", "Its heat of solution on V is −0.35 eV, counted from fcc Cu (space group Fm-3m), so dissolving it gives off heat. That is for the growth of the host that favours the solute most, with a chemical potential, counted from the element at 0 K, of −2.85 eV for V, in equilibrium with solid Nb₄VS₈ from the Materials Project. The heat would be 1.36 eV on Nb1, 1.72 eV on Nb2 and 1.96 eV on S, in the growth that favours each. So those differences needn't be site preferences. The Cu prefers the site of V to that of Nb1 by 2.93 eV where the host is grown poorest in V, the site of V to that of Nb1 by 1.71 eV where it is poorest in Nb, and the site of S to that of V by 0.14 eV where it is poorest in S. At saturation the heat on V is 0.07 eV, with chemical potentials, counted from the elements at 0 K, of −0.42 eV for Cu and −2.85 eV for V, in equilibrium with solid Nb₄VS₈ from the Materials Project and solid Cu₂Nb₃S₆ from our own calculations. That heat depends on how stable solid Cu₂Nb₃S₆ really is, for which only a predicted structure was used. The higher the heat at saturation, the less dissolves.", "With the Cu on V, relaxing moves the nearest atoms: 6 S by 0.02 Å outwards. The Cu stays on the site, and as nearest neighbours has 6 S at 2.45 Å. By the cell's stress and the host's bulk modulus, each atom of Cu would swell the crystal by 0.7 Å³, or 4% of a mean atom's volume. The Cu itself has next to no moment. The cell has a net moment of 1.97 μB.", "On Nb1 the Cu would change the volume by +5.0 Å³, ends 0.56 Å off the site, has next to no moment, and has 3 S at 2.27 Å. On Nb2 it would change the volume by +3.6 Å³, ends 0.67 Å off the site, has a moment of 0.12 μB, and has 3 S at 2.23 Å. On S it would change the volume by −2.6 Å³, ends 0.50 Å off the site, has next to no moment, and has 1 V at 2.59 Å, 3 Nb at 2.69 to 2.93 Å and 2 S at 3.01 to 3.08 Å.", "No site between the atoms was calculated. Each cell was relaxed again after the Cu had been pushed 0.3 Å off its place, so that no symmetry could hold it. That lowered the cell's energy by 0.05 eV for the lone Cu on Nb1, and the results above are for that form. A lower form may still have been missed. Zero-point motion and the entropy of vibrations are left out.", "Only the neutral solute was calculated. The host's bands only touch or overlap slightly, so the real crystal may have a gap, and a charged solute may then cost less.", "The remaining notes are on the crystal's structure and ground state.", "The magnetic order is undecided, since the lowest states are too close to rank with confidence.", "The ground state's bands, in r²SCAN, touch or overlap only slightly, and that functional can close a real gap."]}, "run_times": {"this_property": ["Choice of a supercell: 3 s on 16 vCPUs (AMD EPYC).", "r²SCAN single point, 18 runs (spin-polarised): from 40 s (20 atoms, 540 k-points) to 9.8 min (60 atoms, 180 k-points) on 16 vCPUs (AMD EPYC), summing to 42 min.", "r²SCAN relaxation in a fixed cell, 13 runs (60 atoms, 3×3×3 k-mesh, spin-polarised): from 65 s (5 steps) to 3.8 min (11 steps) on 16 vCPUs (AMD EPYC), summing to 29 min.", "Together these used 19 vCPU-hours.", "Its runs, timed or not, include those on the perfect crystal, but not any shared ones behind its elements' energies and its competing phases."]}}